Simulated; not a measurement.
{"formula": "Cu3OF5", "space_group": "P1", "property": "magnetic ground state among collinear orders", "method": {"name": "r²SCAN", "program": "dft", "known_error": "On oxides and halides that come out as metals without a U in our tests, it told rightly whether a magnet has a net moment or is an antiferromagnet in 25 of 44, and gave moments to 32 of 38 that have no magnetic order. Its competing phases and elements may have used one too. Put on one zero, their energies agreed within 0.13 meV per atom in nine of ten, but about one magnetic run in fifty ended in another state."}, "notes": ["The moments are spins alone, and a site's is that within a sphere whose radius is about 0.4 of its atom's shortest bond.", "A label such as Cu1 counts that element's sites, in the structure's order.", "Without a U, r²SCAN can turn an insulating oxide or halide with moments into a metal.", "r²SCAN can give a metal moments that are too large, or that the real one lacks, and can choose the wrong order."], "caution": "Some of these results are doubtful; see the notes after them.", "values": {"magnetic_order": "ferrimagnetic", "kind_of_order_is_decided_in_this_method": true, "net_moment_μB_per_formula_unit": 1.0, "magnetisation_T": 0.12, "site_moments_μB": {"Cu1": -0.58, "Cu2": -0.57, "Cu3": -0.72, "Cu4": 0.99, "Cu5": 0.82, "Cu6": 0.95, "O1": 0.32, "O2": 0.35, "F2": -0.03, "F4": 0.03, "F6": 0.17, "F7": 0.05, "F8": 0.04, "F9": 0.15, "F10": -0.08}, "spin_polarisation_at_fermi_level_percent": -45, "whole_band_gap_of_the_insulating_spin_eV": 1.12, "list_of_orders": [{"order": "the ground state's order (spins opposed in all of the Cu1–Cu6 pairs at 2.96 Å, none of the Cu4–Cu5 pairs at 3.04 Å, all of the Cu2–Cu6 pairs at 3.10 Å, all of the Cu3–Cu4 pairs at 3.10 Å, none of the Cu4–Cu6 pairs at 3.30 Å, all of the Cu1–Cu4 pairs at 3.42 Å, all of the Cu2–Cu5 pairs at 3.55 Å and all of the Cu3–Cu6 pairs at 3.61 Å)", "energy_meV_per_magnetic_atom": -55}, {"order": "spins opposed in all of the Cu1–Cu6 pairs at 2.96 Å, none of the Cu4–Cu5 pairs at 3.04 Å, all of the Cu2–Cu6 pairs at 3.10 Å, none of the Cu3–Cu4 pairs at 3.10 Å, none of the Cu4–Cu6 pairs at 3.30 Å, all of the Cu1–Cu4 pairs at 3.42 Å, all of the Cu2–Cu5 pairs at 3.55 Å and none of the Cu3–Cu6 pairs at 3.61 Å", "energy_meV_per_magnetic_atom": -50}, {"order": "spins opposed in all of the Cu1–Cu6 pairs at 2.96 Å, all of the Cu4–Cu5 pairs at 3.04 Å, all of the Cu2–Cu6 pairs at 3.10 Å, all of the Cu3–Cu4 pairs at 3.10 Å, all of the Cu4–Cu6 pairs at 3.30 Å, none of the Cu1–Cu4 pairs at 3.42 Å, all of the Cu2–Cu5 pairs at 3.55 Å and all of the Cu3–Cu6 pairs at 3.61 Å", "energy_meV_per_magnetic_atom": -37}, {"order": "parallel spins", "energy_meV_per_magnetic_atom": 0}]}, "structure": {"cell": {"a": 4.638, "b": 5.661, "c": 7.523, "alpha": 88.17, "beta": 91.19, "gamma": 93.14}, "sites": [["Cu", "1a", 0, 0, 0], ["Cu", "1a", -0.0026, 0.341, 0.6527], ["Cu", "1a", 0.5118, 0.8381, 0.6533], ["Cu", "1a", 0.5167, 0.5211, 0.9961], ["Cu", "1a", 0.512, 0.2092, 0.335], ["Cu", "1a", 0.9742, 0.6758, 0.3185], ["O", "1a", 0.8016, 0.7348, 0.0957], ["O", "1a", 0.82, 0.3889, 0.4303], ["F", "1a", 0.2008, 0.6826, 0.5414], ["F", "1a", 0.1936, 0.2904, 0.8924], ["F", "1a", 0.205, -0.0017, 0.2274], ["F", "1a", 0.3267, 0.778, 0.879], ["F", "1a", 0.3064, 0.1809, 0.5566], ["F", "1a", 0.2943, 0.5025, 0.216], ["F", "1a", 0.7037, 0.886, 0.4291], ["F", "1a", 0.711, 0.5002, 0.7717], ["F", "1a", 0.6806, 0.2452, 0.0988], ["F", "1a", 0.8167, 0.0051, 0.7688]], "relaxed_in": "r²SCAN", "starting_structure": "a calculated one from the Materials Project"}, "ground_state": {"method": "r²SCAN", "program": "dft", "energy_above_hull_meV_per_atom": 74}, "notes_on_the_results": {"notes": ["By their coarse meshes of k-points, the list's energies can be several meV off.", "The polarisation is averaged over about 0.1 eV, and is negative since it favours the minority spin.", "Spins are opposed in all of the Cu1–Cu6 pairs at 2.97 Å and in none of the Cu4–Cu5 pairs at 3.05 Å. The pairs that F bridges at over 140° are Cu–F–Cu at 3.61 Å (143°) and 3.65 Å (144°), all opposed.", "This is the lowest state found from 64 collinear starts. The list's distances and energies, per Cu, are from rougher runs with fewer k-points, on one structure close to the final one. With the two compared states relaxed and with the full k-points, this state lies 18.0 meV per Cu below parallel spins. The list leaves out further states, from −35 up.", "It is a half-metal, with its gap in the majority spin. The polarisation's average reaches an edge of that gap, so the polarisation isn't a half-metal's 100% in the other spin, and the crystal may only be near one."]}}